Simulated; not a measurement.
{"formula": "CsNpTeSe", "space_group": "R3m", "property": "magnetic ground state among collinear orders", "method": {"name": "r²SCAN+rVV10", "program": "dft", "known_error": "On compounds of Ce, Yb and the actinides in our tests, it told rightly whether a magnet has a net moment or is an antiferromagnet in 29 of 41, and gave moments to 30 of 43 that have no magnetic order."}, "notes": ["The moments are spins alone, and a site's is that within a sphere whose radius is about 0.4 of its atom's shortest bond.", "The values with spin–orbit coupling rest on a further run, with no atom moved and the spins started along c. All the others leave it out. A small change in an actinide's spin doesn't show that the coupling matters little.", "A partly filled 5f shell has several states in r²SCAN, and a calculation can end in one that is up to 0.1 eV per atom above the lowest, with another gap and another ranking of the magnetic orders.", "The moments on neptunium are the spins alone, without the orbital moment, which opposes the spin and is usually as large or larger. The real moments on neptunium, and their order, may be quite different, or they may vanish.", "r²SCAN puts the filled 5f levels of neptunium too high and the empty ones too low, so the real gap may be much wider than r²SCAN's.", "With spin–orbit coupling a gap in r²SCAN+rVV10 is usually too narrow, so it needn't be nearer the real one than the gap without."], "caution": "Some of these results are doubtful; see the notes after them.", "structure": {"cell": {"a": 4.458, "c": 26.112}, "sites": [["Cs", "3a", 0, 0, 0], ["Np", "3a", 0, 0, 0.1596], ["Te", "3a", 0, 0, 0.5633], ["Se", "3a", 0, 0, 0.7684]], "relaxed_in": "r²SCAN+rVV10", "starting_structure": "a calculated one from the Alexandria database"}, "values": {"magnetic_order": "antiferromagnetic", "kind_of_order_is_decided_in_this_method": true, "net_moment_μB_per_formula_unit": 0.0, "site_moments_μB": {"Np": [3.77, -3.77], "Te": [0.05, -0.05, 0.02, -0.02], "Se": [0.03, -0.03]}, "with_spin_orbit": {"sizes_of_spin_moments_μB": {"Np": 3.63}}, "without_it_on_the_same_k_points": {"sizes_of_spin_moments_μB": {"Np": 3.77}}}, "ground_state": {"method": "r²SCAN+rVV10", "program": "dft", "energy_above_hull_meV_per_atom": 7}, "notes_on_the_results": {"notes": ["By their coarse meshes of k-points, the list's energies can be several meV off.", "Spins are opposed in 1/3 of the Np–Np pairs at 4.46 Å. The spins form (101) layers 3.8 Å apart, two up and two down.", "This is the lowest state found from five collinear starts. The list's distances and energies, per Np, are from rougher runs with fewer k-points, on the structure relaxed from parallel spins. With the two compared states relaxed and with the full k-points, this state lies 16.9 meV per Np below parallel spins. The list leaves out further states, from +8.6 up."]}}